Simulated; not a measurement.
{"material": "TiN(001) on N-ended Ta₂N(0001) (ε-Fe₂N structure)", "family": "metal films on conducting carbides and nitrides", "design": {"metal": "TiN(001)", "substrate": "Ta2N(0001):N"}, "interface": "TiN(001) on N-ended Ta₂N(0001) (ε-Fe₂N structure)", "metal_structure": "rock salt", "model": "A clean film on a clean face, at 0 K. It is strained to a common cell with at least six of its atoms to a layer, and never to a smaller one or a multiple of that, even where the two lattices match, so it usually meets the face at many different sites. The work of adhesion is the work to part them, or twice the metal's surface energy if that is less. The contact angle follows from it by the Young–Dupré equation.", "method": "r²SCAN+rVV10 with PAW at 450 eV, in the DFT code. The learned potential PET-MAD searched for the face's reconstruction and the film's placing, and DFT relaxed the lowest that it found, with the ceramic's lower half held and the film's outer layers rigid. There is no dipole correction. The metal's surface energy is for the film's own strain, by r²SCAN+rVV10, with its own PAW datasets and a smooth cutoff centred on 510 eV. The crystal was strained in the plane as the film is, and its planes' spacing was relaxed. A slab of eight such planes, with one cell in the plane and so no room to reconstruct, was relaxed, and counted from that crystal. With no strain that method gives 1.77 J/m², against 1.78 at 450 eV in the DFT code. Each material's crystal, the ceramic's surface energy and an insulator's band edges were calculated once beforehand, and aren't among this design's timed runs. The crystals and edges are from the DFT code, and a surface energy whose method isn't given above is from the DFT code.", "check_against_measurements": {"summary": "The work of adhesion was compared with published wetting, mostly read at second hand (Samsonov 1980, Xiao 1996, Nicholas 1998, Frage 2002, and others). Nearly all is of liquid drops, whose works were divided by 0.78, the median ratio of the liquids' measured tensions to the calculated surface energies. Only six pairs on these crystals were scored, too few for a verdict. Changes between Ag, Cu, Co and Ni on TiN were 0.89 J/m² off, against 1.68 for predicting none. The one change of substrate was 2.7 J/m² off, against a single doubtful angle for Co on ZrN, so the least change is supported only for a change of metal. On TiN and TiC, Ag, Cu, Co and Sn came out 0.5 to 1.2 J/m² too high. Pairs that reacted in the laboratory or were disputed were left out, though some are allowed here, such as Co on TiC. The angle was not scored, and the height is unchecked. Those six are all on the rock salt structure. Two that were found later, Cu on Mo₂C and Ag on Ti₂SnC, were missed by 0.1 and 0.2 J/m². The second was calculated to wet fully, so its value is just twice silver's surface energy. The other structures are unchecked, as are films of Sb, Bi and compounds.", "properties": {"work of adhesion": {"bar": "missed, with an error in a change of 1.30 J/m² where at most 0.45 was allowed, on 4 independent changes where 8 were needed", "least_change_taken_as_resolved": "1.5 J/m²"}}}, "warnings": ["This face's ending names its highest atoms, or an ionic crystal's highest cation, which needn't make up its whole outer plane.", "The film is perfectly ordered, and none of its elements is let gather at a face. Its contact angle is only formal."], "caution": "Some of these results are doubtful; see the notes after them.", "work_of_adhesion_J_per_m2": 2.03, "work_to_part_J_per_m2": 2.03, "work_to_part_before_sides_relax_J_per_m2": 4.65, "work_to_part_by_PET_MAD_J_per_m2": 1.31, "given_back_as_sides_relax_J_per_m2": {"film": 1.92, "ceramic": 0.7}, "contact_angle_degrees": 67, "metal_surface_energy_J_per_m2": 1.47, "ceramic_surface_energy_mean_of_both_faces_J_per_m2": 3.24, "first_layer_above_highest_ceramic_atom_angstrom": 1.96, "first_layer_to_nearest_ceramic_atom": {"N–Ta": {"least_angstrom": 3.37, "mean_angstrom": 3.59, "film_atoms": 15, "film_atoms_near_the_least": 12, "near_means_within_angstrom": 0.35}, "N–N": {"least_angstrom": 2.49, "mean_angstrom": 2.76, "film_atoms": 15, "film_atoms_near_the_least": 11, "near_means_within_angstrom": 0.35}, "Ti–Ta": {"least_angstrom": 2.83, "mean_angstrom": 3.22, "film_atoms": 15, "film_atoms_near_the_least": 8, "near_means_within_angstrom": 0.35}, "Ti–N": {"least_angstrom": 1.94, "mean_angstrom": 2.39, "film_atoms": 15, "film_atoms_near_the_least": 11, "near_means_within_angstrom": 0.35}}, "in_the_top_angstrom_of_a_cell_of_the_bare_face": "2 N and 3 Ta", "area_angstrom2": 120.7, "film_principal_strains": [-0.0322, -0.0687], "angle_as_laid_between_film_shortest_in_plane_bond_and_face_shortest_repeat_degrees": 4.3, "k_mesh": [3, 2, 1], "crystals": ["Ta₂N is indexed in P-31m, with a = 5.279 Å, c = 4.921 Å, as DFT relaxed it. It started from the Materials Project's entry mp-1079438, which PET-MAD relaxed first."], "structure_relaxed_by_PET_MAD": {"cell_angstrom": [[-0.0, 9.143, 0.0], [-13.197, -4.572, 0.0], [0.0, 0.0, 28.212]], "elements": ["Ta", "Ta", "Ta", "Ta", "Ta", "Ta", "Ta", "Ta", "Ta", "Ta", "Ta", "Ta", "Ta", "Ta", "Ta", "N", "N", "N", "N", "N", "Ta", "Ta", "Ta", "Ta", "Ta", "Ta", "Ta", "Ta", "Ta", "Ta", "Ta", "Ta", "Ta", "Ta", "Ta", "N", "N", "N", "N", "N", "N", "N", "N", "N", "N", "Ta", "Ta", "Ta", "Ta", "Ta", "Ta", "Ta", "Ta", "Ta", "Ta", "Ta", "Ta", "Ta", "Ta", "Ta", "N", "N", "N", "N", "N", "Ta", "Ta", "Ta", "Ta", "Ta", "Ta", "Ta", "Ta", "Ta", "Ta", "Ta", "Ta", "Ta", "Ta", "Ta", "N", "N", "N", "N", "N", "N", "N", "N", "N", "N", "Ti", "Ti", "Ti", "Ti", "Ti", "Ti", "Ti", "Ti", "Ti", "Ti", "Ti", "Ti", "Ti", "Ti", "Ti", "N", "N", "N", "N", "N", "N", "N", "N", "N", "N", "N", "N", "N", "N", "N", "Ti", "Ti", "Ti", "Ti", "Ti", "Ti", "Ti", "Ti", "Ti", "Ti", "Ti", "Ti", "Ti", "Ti", "Ti", "N", "N", "N", "N", "N", "N", "N", "N", "N", "N", "N", "N", "N", "N", "N", "Ti", "Ti", "Ti", "Ti", "Ti", "Ti", "Ti", "Ti", "Ti", "Ti", "Ti", "Ti", "Ti", "Ti", "Ti", "N", "N", "N", "N", "N", "N", "N", "N", "N", "N", "N", "N", "N", "N", "N", "Ti", "Ti", "Ti", "Ti", "Ti", "Ti", "Ti", "Ti", "Ti", "Ti", "Ti", "Ti", "Ti", "Ti", "Ti", "N", "N", "N", "N", "N", "N", "N", "N", "N", "N", "N", "N", "N", "N", "N"], "positions_angstrom": [[-8.836, 2.978, 5.5], [-3.557, 2.978, 5.5], [-6.196, -1.594, 5.5], [-11.475, -1.594, 5.5], [-0.917, 7.549, 5.5], [-6.198, 1.595, 5.501], [-0.918, 1.595, 5.501], [-3.558, 6.167, 5.501], [-8.837, -2.977, 5.501], [-11.476, 1.595, 5.501], [-8.715, -0.001, 5.504], [-3.436, -0.001, 5.504], [-6.075, 4.571, 5.504], [-11.354, 4.571, 5.504], [-0.796, 4.571, 5.504], [-5.278, 0.0, 6.625], [-13.197, -4.572, 6.625], [-2.639, 4.572, 6.625], [-7.918, 4.572, 6.625], [-10.557, 0.0, 6.625], [-9.684, 1.514, 7.87], [-4.405, 1.514, 7.87], [-7.045, 6.085, 7.87], [-12.324, -3.058, 7.87], [-1.766, 6.085, 7.87], [-7.045, 3.058, 7.87], [-1.766, 3.058, 7.87], [-4.405, -1.513, 7.87], [-9.684, -1.513, 7.87], [-12.324, 3.058, 7.87], [-7.027, -0.0, 7.868], [-1.748, -0.0, 7.868], [-4.387, 4.572, 7.868], [-9.666, 4.572, 7.868], [-12.306, -0.0, 7.868], [-7.918, 1.524, 9.115], [-2.64, 1.524, 9.115], [-5.279, 6.096, 9.115], [-10.558, -3.048, 9.115], [-0.0, 6.096, 9.115], [-10.558, 3.048, 9.115], [-5.279, 3.048, 9.115], [-7.918, -1.524, 9.115], [0.0, 3.048, 9.115], [-2.64, 7.62, 9.115], [-8.804, 3.031, 10.396], [-3.532, 3.022, 10.355], [-6.176, -1.567, 10.399], [-11.436, -1.516, 10.42], [-0.879, 7.626, 10.323], [-6.178, 1.508, 10.374], [-0.874, 1.547, 10.335], [-3.527, 6.087, 10.366], [-8.806, 6.121, 10.403], [-11.426, 1.532, 10.399], [-8.784, 0.009, 10.422], [-3.518, -0.023, 10.36], [-6.173, 4.551, 10.374], [-11.416, 4.597, 10.353], [-0.851, 4.574, 10.382], [-5.299, -0.077, 11.549], [-13.177, -4.517, 11.514], [-2.643, 4.567, 11.545], [-7.921, 4.562, 11.585], [-10.558, 0.046, 11.628], [-9.657, 1.557, 12.941], [-4.431, 1.434, 12.732], [-6.982, 6.039, 12.836], [-12.346, -2.954, 12.802], [-1.742, 6.16, 12.722], [-7.073, 3.015, 12.85], [-1.812, 3.036, 12.79], [-4.357, 7.554, 12.827], [-9.673, -1.498, 12.832], [-12.275, 3.101, 12.686], [-7.029, -0.054, 12.873], [-1.767, 0.053, 12.683], [-4.404, 4.455, 12.79], [-9.718, 4.606, 12.785], [-12.355, 0.09, 12.857], [-7.877, 1.451, 14.039], [-2.704, 1.444, 13.872], [-5.173, 5.985, 13.882], [-10.584, -3.003, 13.899], [-13.269, 1.78, 13.892], [-10.665, 3.153, 13.974], [-5.256, 2.881, 13.893], [-7.895, -1.626, 13.922], [-13.285, -1.445, 13.874], [-2.5, 7.696, 13.888], [-5.219, 8.291, 16.34], [-4.425, 5.565, 15.67], [-3.513, 11.911, 15.361], [-7.869, 7.33, 15.864], [-7.002, 4.579, 16.379], [-6.184, 11.034, 15.476], [-10.54, 6.356, 15.852], [-9.656, 3.614, 15.686], [-8.696, 10.097, 16.219], [-13.193, 5.434, 16.319], [-12.237, 2.651, 15.529], [-11.382, 9.132, 16.349], [-2.644, 9.161, 15.466], [-14.884, 1.898, 15.632], [-13.98, 8.183, 15.659], [-3.462, 7.313, 16.266], [-2.603, 4.584, 16.075], [-14.925, 6.43, 16.233], [-6.12, 6.439, 16.346], [-5.211, 3.714, 16.272], [-4.366, 10.137, 16.156], [-8.778, 5.49, 16.217], [-7.863, 2.781, 16.337], [-6.967, 9.17, 16.268], [-11.382, 4.522, 16.253], [-10.532, 1.838, 16.285], [-9.62, 8.203, 16.219], [-14.035, 3.636, 16.184], [-13.181, 0.886, 16.3], [-12.268, 7.297, 16.332], [-4.334, 10.106, 18.286], [-3.447, 7.321, 18.367], [-2.594, 4.576, 18.041], [-6.979, 9.174, 18.418], [-6.094, 6.42, 18.422], [-5.201, 3.661, 18.374], [-9.617, 8.222, 18.422], [-8.771, 5.5, 18.43], [-7.865, 2.75, 18.409], [-12.286, 7.308, 18.411], [-11.388, 4.549, 18.38], [-10.519, 1.854, 18.396], [-14.935, 6.419, 18.35], [-14.046, 3.641, 18.346], [-13.175, 0.927, 18.389], [-5.207, 8.262, 18.379], [-4.31, 5.484, 18.438], [-3.453, 11.93, 18.453], [-7.862, 7.325, 18.41], [-6.983, 4.587, 18.401], [-6.09, 10.993, 18.463], [-10.518, 6.398, 18.408], [-9.628, 3.666, 18.444], [-8.748, 10.068, 18.37], [-13.167, 5.472, 18.355], [-12.285, 2.744, 18.453], [-11.397, 9.146, 18.385], [-2.594, 9.159, 18.446], [-14.924, 1.802, 18.424], [-14.067, 8.25, 18.44], [-5.23, 8.238, 20.599], [-4.35, 5.495, 20.599], [-3.47, 11.895, 20.599], [-7.869, 7.323, 20.599], [-6.989, 4.58, 20.599], [-6.109, 10.981, 20.599], [-10.508, 6.409, 20.599], [-9.629, 3.666, 20.599], [-8.749, 10.066, 20.599], [-13.148, 5.495, 20.599], [-12.268, 2.752, 20.599], [-11.388, 9.152, 20.599], [-2.59, 9.152, 20.599], [-14.908, 1.837, 20.599], [-14.028, 8.238, 20.599], [-3.47, 7.323, 20.599], [-2.59, 4.58, 20.599], [-14.908, 6.409, 20.599], [-6.109, 6.409, 20.599], [-5.23, 3.666, 20.599], [-4.35, 10.066, 20.599], [-8.749, 5.495, 20.599], [-7.869, 2.752, 20.599], [-6.989, 9.152, 20.599], [-11.388, 4.58, 20.599], [-10.508, 1.837, 20.599], [-9.629, 8.238, 20.599], [-14.028, 3.666, 20.599], [-13.148, 0.923, 20.599], [-12.268, 7.323, 20.599], [-4.35, 10.066, 22.712], [-3.47, 7.323, 22.712], [-2.59, 4.58, 22.712], [-6.989, 9.152, 22.712], [-6.109, 6.409, 22.712], [-5.23, 3.666, 22.712], [-9.629, 8.238, 22.712], [-8.749, 5.495, 22.712], [-7.869, 2.752, 22.712], [-12.268, 7.323, 22.712], [-11.388, 4.58, 22.712], [-10.508, 1.837, 22.712], [-14.908, 6.409, 22.712], [-14.028, 3.666, 22.712], [-13.148, 0.923, 22.712], [-5.23, 8.238, 22.712], [-4.35, 5.495, 22.712], [-3.47, 11.895, 22.712], [-7.869, 7.323, 22.712], [-6.989, 4.58, 22.712], [-6.109, 10.981, 22.712], [-10.508, 6.409, 22.712], [-9.629, 3.666, 22.712], [-8.749, 10.066, 22.712], [-13.148, 5.495, 22.712], [-12.268, 2.752, 22.712], [-11.388, 9.152, 22.712], [-2.59, 9.152, 22.712], [-14.908, 1.837, 22.712], [-14.028, 8.238, 22.712]]}, "structure_relaxed_by_DFT": {"cell_angstrom": [[-0.0, 9.143, 0.0], [-13.197, -4.572, 0.0], [0.0, 0.0, 28.212]], "elements": ["Ta", "Ta", "Ta", "Ta", "Ta", "Ta", "Ta", "Ta", "Ta", "Ta", "Ta", "Ta", "Ta", "Ta", "Ta", "N", "N", "N", "N", "N", "Ta", "Ta", "Ta", "Ta", "Ta", "Ta", "Ta", "Ta", "Ta", "Ta", "Ta", "Ta", "Ta", "Ta", "Ta", "N", "N", "N", "N", "N", "N", "N", "N", "N", "N", "Ta", "Ta", "Ta", "Ta", "Ta", "Ta", "Ta", "Ta", "Ta", "Ta", "Ta", "Ta", "Ta", "Ta", "Ta", "N", "N", "N", "N", "N", "Ta", "Ta", "Ta", "Ta", "Ta", "Ta", "Ta", "Ta", "Ta", "Ta", "Ta", "Ta", "Ta", "Ta", "Ta", "N", "N", "N", "N", "N", "N", "N", "N", "N", "N", "Ti", "Ti", "Ti", "Ti", "Ti", "Ti", "Ti", "Ti", "Ti", "Ti", "Ti", "Ti", "Ti", "Ti", "Ti", "N", "N", "N", "N", "N", "N", "N", "N", "N", "N", "N", "N", "N", "N", "N", "Ti", "Ti", "Ti", "Ti", "Ti", "Ti", "Ti", "Ti", "Ti", "Ti", "Ti", "Ti", "Ti", "Ti", "Ti", "N", "N", "N", "N", "N", "N", "N", "N", "N", "N", "N", "N", "N", "N", "N", "Ti", "Ti", "Ti", "Ti", "Ti", "Ti", "Ti", "Ti", "Ti", "Ti", "Ti", "Ti", "Ti", "Ti", "Ti", "N", "N", "N", "N", "N", "N", "N", "N", "N", "N", "N", "N", "N", "N", "N", "Ti", "Ti", "Ti", "Ti", "Ti", "Ti", "Ti", "Ti", "Ti", "Ti", "Ti", "Ti", "Ti", "Ti", "Ti", "N", "N", "N", "N", "N", "N", "N", "N", "N", "N", "N", "N", "N", "N", "N"], "positions_angstrom": [[-8.836, 2.978, 5.5], [-3.557, 2.978, 5.5], [-6.196, -1.594, 5.5], [-11.475, -1.594, 5.5], [-0.917, 7.549, 5.5], [-6.198, 1.595, 5.501], [-0.918, 1.595, 5.501], [-3.558, 6.167, 5.501], [-8.837, -2.977, 5.501], [-11.476, 1.595, 5.501], [-8.715, -0.001, 5.504], [-3.436, -0.001, 5.504], [-6.075, 4.571, 5.504], [-11.354, 4.571, 5.504], [-0.796, 4.571, 5.504], [-5.278, 0.0, 6.625], [-13.197, -4.572, 6.625], [-2.639, 4.572, 6.625], [-7.918, 4.572, 6.625], [-10.557, 0.0, 6.625], [-9.684, 1.514, 7.87], [-4.405, 1.514, 7.87], [-7.045, 6.085, 7.87], [-12.324, -3.058, 7.87], [-1.766, 6.085, 7.87], [-7.045, 3.058, 7.87], [-1.766, 3.058, 7.87], [-4.405, -1.513, 7.87], [-9.684, -1.513, 7.87], [-12.324, 3.058, 7.87], [-7.027, 0.0, 7.868], [-1.748, 0.0, 7.868], [-4.387, 4.572, 7.868], [-9.666, 4.572, 7.868], [-12.306, 0.0, 7.868], [-7.918, 1.524, 9.115], [-2.64, 1.524, 9.115], [-5.279, 6.096, 9.115], [-10.558, -3.048, 9.115], [-0.0, 6.096, 9.115], [-10.558, 3.048, 9.115], [-5.279, 3.048, 9.115], [-7.918, -1.524, 9.115], [0.0, 3.048, 9.115], [-2.64, 7.62, 9.115], [-8.805, 3.041, 10.383], [-3.53, 3.021, 10.363], [-6.17, -1.546, 10.383], [-11.432, -1.503, 10.398], [-0.877, 7.632, 10.326], [-6.173, 1.51, 10.373], [-0.88, 1.544, 10.327], [-3.526, 6.088, 10.36], [-8.802, 6.111, 10.396], [-11.435, 1.533, 10.387], [-8.79, 0.017, 10.406], [-3.529, -0.027, 10.352], [-6.161, 4.556, 10.365], [-11.427, 4.596, 10.34], [-0.863, 4.57, 10.367], [-5.292, -0.066, 11.556], [-13.183, -4.531, 11.492], [-2.633, 4.568, 11.528], [-7.919, 4.557, 11.572], [-10.56, 0.035, 11.613], [-9.642, 1.543, 12.911], [-4.408, 1.46, 12.711], [-6.965, 6.049, 12.816], [-12.342, -2.96, 12.776], [-1.714, 6.194, 12.691], [-7.039, 3.006, 12.818], [-1.792, 3.05, 12.789], [-4.343, 7.556, 12.817], [-9.676, -1.51, 12.815], [-12.248, 3.101, 12.673], [-7.045, -0.055, 12.847], [-1.768, 0.076, 12.675], [-4.387, 4.475, 12.778], [-9.714, 4.596, 12.783], [-12.359, 0.083, 12.862], [-7.846, 1.466, 14.036], [-2.705, 1.469, 13.861], [-5.194, 6.003, 13.872], [-10.592, -3.013, 13.879], [-13.271, 1.797, 13.918], [-10.649, 3.125, 13.984], [-5.23, 2.911, 13.874], [-7.896, -1.63, 13.891], [-13.258, -1.479, 13.866], [-2.479, 7.716, 13.9], [-5.24, 8.278, 16.218], [-4.426, 5.55, 15.644], [-3.507, 11.924, 15.329], [-7.88, 7.325, 15.82], [-7.018, 4.606, 16.251], [-6.19, 11.034, 15.421], [-10.532, 6.375, 15.804], [-9.679, 3.621, 15.667], [-8.697, 10.096, 16.044], [-13.177, 5.463, 16.186], [-12.238, 2.662, 15.473], [-11.373, 9.132, 16.227], [-2.641, 9.137, 15.419], [-14.876, 1.9, 15.545], [-13.986, 8.195, 15.632], [-3.46, 7.304, 16.226], [-2.605, 4.599, 16.08], [-14.928, 6.438, 16.195], [-6.123, 6.447, 16.273], [-5.226, 3.712, 16.23], [-4.365, 10.152, 16.139], [-8.79, 5.494, 16.201], [-7.877, 2.78, 16.268], [-6.969, 9.174, 16.21], [-11.393, 4.53, 16.215], [-10.537, 1.853, 16.282], [-9.622, 8.229, 16.171], [-14.044, 3.632, 16.153], [-13.193, 0.9, 16.267], [-12.262, 7.307, 16.264], [-4.344, 10.114, 18.141], [-3.458, 7.326, 18.257], [-2.601, 4.586, 18.026], [-6.988, 9.178, 18.295], [-6.108, 6.433, 18.314], [-5.211, 3.668, 18.266], [-9.624, 8.235, 18.335], [-8.777, 5.504, 18.329], [-7.873, 2.752, 18.291], [-12.286, 7.313, 18.304], [-11.395, 4.559, 18.285], [-10.522, 1.857, 18.294], [-14.941, 6.428, 18.23], [-14.05, 3.65, 18.21], [-13.179, 0.932, 18.282], [-5.21, 8.275, 18.316], [-4.334, 5.498, 18.379], [-3.465, 11.93, 18.415], [-7.868, 7.334, 18.364], [-6.99, 4.59, 18.333], [-6.1, 10.995, 18.412], [-10.529, 6.41, 18.369], [-9.628, 3.672, 18.394], [-8.762, 10.073, 18.324], [-13.176, 5.477, 18.288], [-12.295, 2.754, 18.411], [-11.402, 9.159, 18.327], [-2.601, 9.166, 18.393], [-14.931, 1.816, 18.4], [-14.061, 8.248, 18.38], [-5.238, 8.246, 20.537], [-4.358, 5.503, 20.537], [-3.478, 11.903, 20.537], [-7.877, 7.332, 20.537], [-6.998, 4.588, 20.537], [-6.118, 10.989, 20.537], [-10.517, 6.417, 20.537], [-9.637, 3.674, 20.537], [-8.757, 10.074, 20.537], [-13.156, 5.503, 20.537], [-12.276, 2.76, 20.537], [-11.397, 9.16, 20.537], [-2.598, 9.16, 20.537], [-14.916, 1.845, 20.537], [-14.036, 8.246, 20.537], [-3.478, 7.332, 20.537], [-2.598, 4.588, 20.537], [-14.916, 6.417, 20.537], [-6.118, 6.417, 20.537], [-5.238, 3.674, 20.537], [-4.358, 10.074, 20.537], [-8.757, 5.503, 20.537], [-7.877, 2.76, 20.537], [-6.998, 9.16, 20.537], [-11.397, 4.588, 20.537], [-10.517, 1.846, 20.537], [-9.637, 8.246, 20.537], [-14.036, 3.674, 20.537], [-13.156, 0.931, 20.537], [-12.276, 7.332, 20.537], [-4.358, 10.074, 22.65], [-3.478, 7.332, 22.65], [-2.598, 4.588, 22.65], [-6.998, 9.16, 22.65], [-6.118, 6.417, 22.65], [-5.238, 3.674, 22.65], [-9.637, 8.246, 22.65], [-8.757, 5.503, 22.65], [-7.877, 2.76, 22.65], [-12.276, 7.332, 22.65], [-11.397, 4.588, 22.65], [-10.517, 1.845, 22.65], [-14.916, 6.417, 22.65], [-14.036, 3.674, 22.65], [-13.156, 0.931, 22.65], [-5.238, 8.246, 22.65], [-4.358, 5.503, 22.65], [-3.478, 11.903, 22.65], [-7.877, 7.332, 22.65], [-6.998, 4.588, 22.65], [-6.118, 10.989, 22.65], [-10.517, 6.417, 22.65], [-9.637, 3.674, 22.65], [-8.757, 10.074, 22.65], [-13.156, 5.503, 22.65], [-12.276, 2.76, 22.65], [-11.397, 9.16, 22.65], [-2.598, 9.16, 22.65], [-14.916, 1.845, 22.65], [-14.036, 8.246, 22.65]]}, "notes_on_the_results": {"warnings": ["The first layer has been pulled out of shape. For 6 of its 15 Ti, the nearest atom of the film's other layers is 2.75 to 3.09 Å away, against 2.11 Å as it was laid. Parting the film just behind that layer wasn't calculated.", "The ceramic's top, from which the height is taken, is at its highest N, and 0.31 Å above the bare face's. Of the atoms in its outer 1 Å, 10 of 10 N have risen by 0.13 to 0.31 Å, 1 of 15 Ta has risen by 0.11 Å and 3 of 15 Ta have sunk by 0.11 to 0.13 Å. The rest have kept their heights within 0.1 Å.", "To fit the cell, the film's area is reduced by over 5%. The metal's surface energy is that strained film's. The comparison with measurements used unstrained ones, so it doesn't test this one.", "The work to part, the contact angle and any cap on the work of adhesion are the strained film's too. A thick film or a drop would shed the strain, and its values would need a less strained cell."]}, "run_times": ["search of a film's placings with PET-MAD (210 atoms): 376 s on 16 vCPUs (AMD EPYC).", "r²SCAN+rVV10 relaxation of a slab, 5 runs (90 to 210 atoms): 63 to 2,461 s each on 16 vCPUs (AMD EPYC, Intel Xeon).", "r²SCAN+rVV10 relaxation of a metal's crystal and slab, 2 runs (16 atoms): 42 to 81 s each on 16 vCPUs (AMD EPYC, Intel Xeon)."]}